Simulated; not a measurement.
{"formula": "AgCrTe2", "space_group": "R3m", "property": "electric field gradients and quadrupole couplings", "method": {"name": "r²SCAN+rVV10", "program": "dft", "known_error": "In our tests on 74 crystals, none a known magnet or with a U, 83 quadrupole couplings lay typically 10% from the measured ones, but small ones can be far off, and in four salts with nearly degenerate d orbitals Fe's Mössbauer splittings were mostly 1.6 to 3 times too large."}, "notes": ["The gradients are for atoms at rest. Vzz is the tensor's principal value of largest size. A coupling is the size of eQVzz/h, for the isotope's tabulated quadrupole moment Q (Stone, IAEA, INDC(NDS)-0833, 2021). A site's number counts its element's sites in the structure's order.", "Spin–orbit coupling is left out, which can move the gradients at and beside Te. In our tests it moved some heavy elements' by next to nothing, and Bi's in Bi₂Se₃ by over half.", "The gradients are those of the magnetic state, whose order, uneven filling of the orbitals or slight distortion can give a site a gradient or an asymmetry that the structure's symmetry forbids. Where it makes a site's atoms differ, the largest is given. An NQR line leaves out the hyperfine field of that order, which would split it.", "The remaining notes are on the crystal's structure and ground state.", "r²SCAN+rVV10 can choose the wrong magnetic order, or give one to a crystal that really has none."], "caution": "The crystal's structure or ground state is in some doubt; see the notes after the results.", "structure": {"cell": {"a": 4.055, "c": 21.771}, "sites": [["Ag", "3a", 0, 0, 0], ["Cr", "3a", 0, 0, 0.1455], ["Te", "3a", 0, 0, 0.4091], ["Te", "3a", 0, 0, 0.877]], "relaxed_in": "r²SCAN+rVV10", "starting_structure": "a calculated one from the Materials Project"}, "values": {"sites": {"Ag": {"Vzz_1e21_V_per_m2": -8.32, "asymmetry": 0.0}, "Cr": {"Vzz_1e21_V_per_m2": 1.0, "asymmetry": 0.0, "Vzz_axis": "along c", "isotope": "53Cr", "quadrupole_coupling_size_MHz": 3.64, "highest_NQR_line_MHz": 1.82}, "Te1": {"Vzz_1e21_V_per_m2": -1.07, "asymmetry": 0.0}, "Te2": {"Vzz_1e21_V_per_m2": 6.03, "asymmetry": 0.0}}}, "ground_state": {"method": "r²SCAN+rVV10", "program": "dft", "energy_above_hull_meV_per_atom": 39, "magnetic_order": "antiferromagnetic"}, "notes_on_the_results": {"notes": ["By Löwdin's projections, Cr's d orbitals hold 4.84 electrons, and dxy + dx²−y² − (dxz + dyz)/2 − dz² is +0.01, with z along the axis of Vzz. These counts move charge from anions to cations, so they compare only between sites with like neighbours, and to about 0.03 electron. A positive imbalance makes Vzz more positive, but uneven p orbitals, which aren't counted, often outweigh it.", "The remaining notes are on the crystal's structure and ground state.", "Calculated moments can open a gap as narrow as this crystal's in one that is really a metal, as r²SCAN's do in TaSe₂, though a real gap may also be wider."]}, "run_times": {"this_property": ["r²SCAN+rVV10 single point with electric field gradients (8 atoms, 1,024 k-points, spin-polarised): 30 s on 16 vCPUs (AMD EPYC).", "r²SCAN+rVV10 single point (8 atoms, 1,024 k-points, spin-polarised): 36 s on 16 vCPUs (AMD EPYC).", "Together these used 18 vCPU-minutes."]}}